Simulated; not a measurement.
{"formula": "Sr3GeO5", "space_group": "P4/ncc", "property": "infrared spectrum", "method": {"name": "r²SCAN, from the harmonic vibrations at Γ and the Born charges", "program": "dft", "known_error": "In our tests of r²SCAN on 200 measured infrared and Raman lines of 41 crystals, half of the frequencies were within 1.6% and nine in ten within 7%, soft ones worst, but no intensity was compared with a measurement."}, "notes": ["By symmetry, the optical modes are 6A1g + 6B1g + 5B2g + 15Eg, seen in Raman spectra alone; 7A2u + 14Eu, seen in infrared spectra alone; and 7A1u + 7A2g + 5B1u + 4B2u, seen in neither.", "Only a few kinds of bond are examined in naming a mode's motion, so it may also stretch others.", "The lines are at their harmonic, transverse frequencies. Stability away from Γ wasn't calculated. Intensities are areas, averaged over directions and for a mole of the formula as it's written. A relative one has the largest as 100, and is null where symmetry forbids the line. Brackets give the direction of the field that is absorbed. Only the main shares of the kinetic energy are given.", "The remaining notes are on the crystal's structure and ground state.", "The gap in r²SCAN is typically 20 to 30% too narrow, by our tests."], "caution": "Some of these results are doubtful; see the notes after them.", "structure": {"origin_choice": 2, "cell": {"a": 7.074, "c": 11.116}, "sites": [["Sr", "4c", 0.25, 0.25, 0.0114], ["Sr", "8f", 0.0558, 0.9442, 0.25], ["Ge", "4b", 0.75, 0.25, 0], ["O", "4c", 0.25, 0.25, 0.2921], ["O", "16g", 0.0755, 0.663, 0.4023]], "relaxed_in": "r²SCAN", "starting_structure": "a calculated one from the Alexandria database"}, "values": {"infrared_active_lines": 21, "strongest_line_cm-1": 255, "its_intensity_km_per_mol": 841, "total_intensity_km_per_mol": 5032, "highest_polar_longitudinal_frequency_cm-1": 805, "lines": [{"frequency_cm-1": 48, "symmetry": "Eg", "relative_intensity": null, "raman_active": true, "kinetic_energy": "Sr 67%, O 27%"}, {"frequency_cm-1": 61, "symmetry": "Eu (⊥ c)", "relative_intensity": 0, "raman_active": false, "kinetic_energy": "Sr 51%, O 35%"}, {"frequency_cm-1": 70, "symmetry": "B1g", "relative_intensity": null, "raman_active": true, "kinetic_energy": "Sr 99%"}, {"frequency_cm-1": 73, "symmetry": "B1u", "relative_intensity": null, "raman_active": false, "kinetic_energy": "Sr 100%"}, {"frequency_cm-1": 74, "symmetry": "A2g", "relative_intensity": null, "raman_active": false, "kinetic_energy": "Sr 93%"}, {"frequency_cm-1": 77, "symmetry": "Eg", "relative_intensity": null, "raman_active": true, "kinetic_energy": "Sr 65%, O 20%"}, {"frequency_cm-1": 79, "symmetry": "Eu (⊥ c)", "relative_intensity": 2, "raman_active": false, "kinetic_energy": "Sr 70%, O 26%"}, {"frequency_cm-1": 82, "symmetry": "A1u", "relative_intensity": null, "raman_active": false, "kinetic_energy": "Sr 85%, O 15%"}, {"frequency_cm-1": 86, "symmetry": "Eg", "relative_intensity": null, "raman_active": true, "kinetic_energy": "Sr 95%"}, {"frequency_cm-1": 100, "symmetry": "A1g", "relative_intensity": null, "raman_active": true, "kinetic_energy": "Sr 79%, O 21%"}, {"frequency_cm-1": 109, "symmetry": "Eg", "relative_intensity": null, "raman_active": true, "kinetic_energy": "Sr 51%, Ge 34%, O 16%"}, {"frequency_cm-1": 124, "symmetry": "B1u", "relative_intensity": null, "raman_active": false, "kinetic_energy": "Sr 82%, O 18%"}, {"frequency_cm-1": 124, "symmetry": "Eu (⊥ c)", "relative_intensity": 30, "raman_active": false, "kinetic_energy": "Sr 82%"}, {"frequency_cm-1": 136, "symmetry": "A1g", "relative_intensity": null, "raman_active": true, "kinetic_energy": "Sr 97%"}, {"frequency_cm-1": 139, "symmetry": "B1g", "relative_intensity": null, "raman_active": true, "kinetic_energy": "Sr 99%"}, {"frequency_cm-1": 140, "symmetry": "A1u", "relative_intensity": null, "raman_active": false, "kinetic_energy": "Sr 96%"}, {"frequency_cm-1": 145, "symmetry": "B2g", "relative_intensity": null, "raman_active": true, "kinetic_energy": "Sr 46%, Ge 37%, O 16%"}, {"frequency_cm-1": 147, "symmetry": "A2u (∥ c)", "relative_intensity": 6, "raman_active": false, "kinetic_energy": "Sr 76%"}, {"frequency_cm-1": 150, "symmetry": "Eg", "relative_intensity": null, "raman_active": true, "kinetic_energy": "Sr 87%"}, {"frequency_cm-1": 152, "symmetry": "Eu (⊥ c)", "relative_intensity": 7, "raman_active": false, "kinetic_energy": "Sr 78%"}, {"frequency_cm-1": 163, "symmetry": "A2g", "relative_intensity": null, "raman_active": false, "kinetic_energy": "Sr 88%"}, {"frequency_cm-1": 169, "symmetry": "Eu (⊥ c)", "relative_intensity": 14, "raman_active": false, "kinetic_energy": "O 37%, Ge 32%, Sr 31%", "motion": "shifts GeO₄ groups"}, {"frequency_cm-1": 171, "symmetry": "A2u (∥ c)", "relative_intensity": 16, "raman_active": false, "kinetic_energy": "Sr 82%"}, {"frequency_cm-1": 177, "symmetry": "Eg", "relative_intensity": null, "raman_active": true, "kinetic_energy": "O 39%, Ge 35%, Sr 26%", "motion": "shifts GeO₄ groups"}, {"frequency_cm-1": 177, "symmetry": "B1g", "relative_intensity": null, "raman_active": true, "kinetic_energy": "Ge 57%, O 42%", "motion": "shifts GeO₄ groups"}, {"frequency_cm-1": 181, "symmetry": "A2g", "relative_intensity": null, "raman_active": false, "kinetic_energy": "Sr 61%, O 39%"}, {"frequency_cm-1": 185, "symmetry": "Eu (⊥ c)", "relative_intensity": 35, "raman_active": false, "kinetic_energy": "Sr 46%, O 40%"}, {"frequency_cm-1": 187, "symmetry": "A1u", "relative_intensity": null, "raman_active": false, "kinetic_energy": "Ge 59%, O 40%", "motion": "shifts GeO₄ groups"}, {"frequency_cm-1": 188, "symmetry": "Eu (⊥ c)", "relative_intensity": 3, "raman_active": false, "kinetic_energy": "O 59%, Sr 36%"}, {"frequency_cm-1": 189, "symmetry": "Eg", "relative_intensity": null, "raman_active": true, "kinetic_energy": "O 44%, Sr 41%, Ge 15%"}, {"frequency_cm-1": 193, "symmetry": "Eu (⊥ c)", "relative_intensity": 25, "raman_active": false, "kinetic_energy": "O 60%, Sr 37%"}, {"frequency_cm-1": 196, "symmetry": "B2u", "relative_intensity": null, "raman_active": false, "kinetic_energy": "Sr 78%, O 22%"}, {"frequency_cm-1": 203, "symmetry": "Eg", "relative_intensity": null, "raman_active": true, "kinetic_energy": "O 70%, Sr 28%"}, {"frequency_cm-1": 205, "symmetry": "A1g", "relative_intensity": null, "raman_active": true, "kinetic_energy": "O 77%, Sr 23%", "motion": "turns GeO₄ groups"}, {"frequency_cm-1": 206, "symmetry": "B1u", "relative_intensity": null, "raman_active": false, "kinetic_energy": "O 82%, Sr 18%", "motion": "turns GeO₄ groups"}, {"frequency_cm-1": 210, "symmetry": "A2u (∥ c)", "relative_intensity": 25, "raman_active": false, "kinetic_energy": "Sr 65%, O 25%"}, {"frequency_cm-1": 211, "symmetry": "Eg", "relative_intensity": null, "raman_active": true, "kinetic_energy": "O 71%, Sr 21%", "motion": "turns GeO₄ groups"}, {"frequency_cm-1": 215, "symmetry": "B2g", "relative_intensity": null, "raman_active": true, "kinetic_energy": "Sr 49%, O 29%, Ge 22%"}, {"frequency_cm-1": 217, "symmetry": "B2u", "relative_intensity": null, "raman_active": false, "kinetic_energy": "O 81%, Sr 19%", "motion": "turns GeO₄ groups"}, {"frequency_cm-1": 229, "symmetry": "A2g", "relative_intensity": null, "raman_active": false, "kinetic_energy": "O 60%, Sr 40%", "motion": "turns GeO₄ groups"}, {"frequency_cm-1": 255, "symmetry": "Eu (⊥ c)", "relative_intensity": 100, "raman_active": false, "kinetic_energy": "O 89%"}, {"frequency_cm-1": 258, "symmetry": "Eg", "relative_intensity": null, "raman_active": true, "kinetic_energy": "O 87%"}, {"frequency_cm-1": 283, "symmetry": "A2u (∥ c)", "relative_intensity": 61, "raman_active": false, "kinetic_energy": "O 93%"}, {"frequency_cm-1": 285, "symmetry": "A1u", "relative_intensity": null, "raman_active": false, "kinetic_energy": "O 76%", "motion": "bends GeO₄ groups"}, {"frequency_cm-1": 294, "symmetry": "Eu (⊥ c)", "relative_intensity": 12, "raman_active": false, "kinetic_energy": "O 89%"}, {"frequency_cm-1": 303, "symmetry": "A1g", "relative_intensity": null, "raman_active": true, "kinetic_energy": "O 99%"}, {"frequency_cm-1": 308, "symmetry": "B1g", "relative_intensity": null, "raman_active": true, "kinetic_energy": "O 98%", "motion": "bends GeO₄ groups"}, {"frequency_cm-1": 313, "symmetry": "Eg", "relative_intensity": null, "raman_active": true, "kinetic_energy": "O 85%"}, {"frequency_cm-1": 316, "symmetry": "B2g", "relative_intensity": null, "raman_active": true, "kinetic_energy": "O 99%", "motion": "bends GeO₄ groups"}, {"frequency_cm-1": 316, "symmetry": "B1u", "relative_intensity": null, "raman_active": false, "kinetic_energy": "O 100%", "motion": "bends GeO₄ groups"}, {"frequency_cm-1": 325, "symmetry": "A2u (∥ c)", "relative_intensity": 9, "raman_active": false, "kinetic_energy": "O 84%", "motion": "bends GeO₄ groups"}, {"frequency_cm-1": 333, "symmetry": "A2g", "relative_intensity": null, "raman_active": false, "kinetic_energy": "O 91%"}, {"frequency_cm-1": 342, "symmetry": "B2u", "relative_intensity": null, "raman_active": false, "kinetic_energy": "O 98%", "motion": "bends GeO₄ groups"}, {"frequency_cm-1": 351, "symmetry": "Eu (⊥ c)", "relative_intensity": 18, "raman_active": false, "kinetic_energy": "O 75%, Ge 23%", "motion": "bends GeO₄ groups"}, {"frequency_cm-1": 374, "symmetry": "A1u", "relative_intensity": null, "raman_active": false, "kinetic_energy": "O 96%"}, {"frequency_cm-1": 376, "symmetry": "Eu (⊥ c)", "relative_intensity": 21, "raman_active": false, "kinetic_energy": "O 80%, Ge 19%", "motion": "bends GeO₄ groups"}, {"frequency_cm-1": 378, "symmetry": "B1g", "relative_intensity": null, "raman_active": true, "kinetic_energy": "O 75%, Ge 24%", "motion": "bends GeO₄ groups"}, {"frequency_cm-1": 384, "symmetry": "Eg", "relative_intensity": null, "raman_active": true, "kinetic_energy": "O 77%, Ge 18%", "motion": "bends GeO₄ groups"}, {"frequency_cm-1": 390, "symmetry": "A1g", "relative_intensity": null, "raman_active": true, "kinetic_energy": "O 100%", "motion": "bends GeO₄ groups"}, {"frequency_cm-1": 391, "symmetry": "A2u (∥ c)", "relative_intensity": 20, "raman_active": false, "kinetic_energy": "O 76%, Ge 20%", "motion": "bends GeO₄ groups"}, {"frequency_cm-1": 401, "symmetry": "Eg", "relative_intensity": null, "raman_active": true, "kinetic_energy": "O 90%", "motion": "bends GeO₄ groups"}, {"frequency_cm-1": 408, "symmetry": "B2g", "relative_intensity": null, "raman_active": true, "kinetic_energy": "O 74%, Ge 23%", "motion": "bends GeO₄ groups"}, {"frequency_cm-1": 424, "symmetry": "A2g", "relative_intensity": null, "raman_active": false, "kinetic_energy": "O 90%"}, {"frequency_cm-1": 437, "symmetry": "A1u", "relative_intensity": null, "raman_active": false, "kinetic_energy": "O 90%", "motion": "bends GeO₄ groups"}, {"frequency_cm-1": 716, "symmetry": "Eu (⊥ c)", "relative_intensity": 34, "raman_active": false, "kinetic_energy": "O 84%, Ge 16%", "motion": "stretches Ge–O antisymmetrically"}, {"frequency_cm-1": 720, "symmetry": "Eg", "relative_intensity": null, "raman_active": true, "kinetic_energy": "O 82%, Ge 18%", "motion": "stretches Ge–O antisymmetrically"}, {"frequency_cm-1": 733, "symmetry": "Eu (⊥ c)", "relative_intensity": 88, "raman_active": false, "kinetic_energy": "O 85%, Ge 15%", "motion": "stretches Ge–O antisymmetrically"}, {"frequency_cm-1": 740, "symmetry": "Eg", "relative_intensity": null, "raman_active": true, "kinetic_energy": "O 83%, Ge 17%", "motion": "stretches Ge–O antisymmetrically"}, {"frequency_cm-1": 742, "symmetry": "B1g", "relative_intensity": null, "raman_active": true, "kinetic_energy": "O 82%, Ge 18%", "motion": "stretches Ge–O antisymmetrically"}, {"frequency_cm-1": 748, "symmetry": "B2g", "relative_intensity": null, "raman_active": true, "kinetic_energy": "O 82%, Ge 18%", "motion": "stretches Ge–O antisymmetrically"}, {"frequency_cm-1": 750, "symmetry": "A2u (∥ c)", "relative_intensity": 74, "raman_active": false, "kinetic_energy": "O 81%, Ge 18%", "motion": "stretches Ge–O antisymmetrically"}, {"frequency_cm-1": 772, "symmetry": "A1g", "relative_intensity": null, "raman_active": true, "kinetic_energy": "O 100%", "motion": "stretches Ge–O symmetrically"}, {"frequency_cm-1": 774, "symmetry": "B1u", "relative_intensity": null, "raman_active": false, "kinetic_energy": "O 100%", "motion": "stretches Ge–O symmetrically"}, {"frequency_cm-1": 776, "symmetry": "A2g", "relative_intensity": null, "raman_active": false, "kinetic_energy": "O 99%", "motion": "stretches Ge–O symmetrically"}, {"frequency_cm-1": 780, "symmetry": "B2u", "relative_intensity": null, "raman_active": false, "kinetic_energy": "O 100%", "motion": "stretches Ge–O symmetrically"}, {"frequency_cm-1": 803, "symmetry": "A1u", "relative_intensity": null, "raman_active": false, "kinetic_energy": "O 80%, Ge 20%", "motion": "stretches Ge–O antisymmetrically"}]}, "ground_state": {"method": "r²SCAN", "program": "dft", "energy_above_hull_meV_per_atom": 6, "magnetic_order": "none"}, "notes_on_the_results": {"notes": ["The second strongest line, at 733 cm⁻¹, is 88% as strong as the strongest, so a small error could make them change places.", "The Born charges, as means over directions and each element's atoms, are 2.47 for Sr, 2.95 for Ge and −2.07 for O. A line's dipole needn't follow from the mean Born charges, since their principal values run from −2.58 to −1.66 for O."]}, "run_times": {"this_property": ["r²SCAN DFPT Γ-point phonons, permittivity and Born charges with their ground state (36 atoms, 16 k-points, further k-points of its own for the field's response): 1.8 min on 16 vCPUs (AMD EPYC)."]}}